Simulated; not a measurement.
{"material": "amorphous SiO₂/largely crystalline HfO₂ with an oxide layer of 50% Ba and 50% Ga", "family": "dipole layers between amorphous silica and largely crystalline hafnia", "design": {"dopant": "Ga", "codopant": "Ba", "share": 50}, "added_cations_1e14_per_cm2": {"Ba": 3.63, "Ga": 3.63}, "method": "Learned potentials made this structure. NEP89 quenched the two films, and PET-MAD relaxed them, and then, with every mass set to 25 u, melted the middle of the stack at 5000 K, held it at 3200 K for 4.5 ps, cooled it to 1400 K in 9 ps and then to 100 K, and relaxed it. r²SCAN at 500 eV (PAW, Γ point, dipole correction) then relaxed it for up to 12 steps, towards 0.12 eV/Å. Atoms tagged 0 stayed where the potentials put them, and those tagged 2 moved as one body. The undoped stacks' and crystalline oxides' values were calculated beforehand in the DFT code, with the same PAW files. A threshold shift is the vacuum step of a blank, which is the same stack with a layer of HfO₂, less this stack's.", "check_against_measurements": "This method missed its check: for six elements, differences between mean shifts were 0.32 V off, where 0.25 was allowed and predicting no change gives 0.44. That supports a large change's direction, and not its size. The other quantities are unchecked. No measured shift was compared for Ba. No measured shift was compared for Ga.", "limits": "There is no silicon channel, gate metal or fixed charge, and the layer was put at the interface by hand. The potentials have no explicit long-range electrostatics. PET-MAD's energies favour large dipoles more than r²SCAN's do, so it probably exaggerates differences between layers. The slab's free faces can set its gap. The melt's height is fixed by an assumed volume for each oxide, which the added thickness mostly repeats.", "note": "This is one small glass. Its step scatters from glass to glass by 0.6 to 1.2 V, depending on the layer, so only the mean of many is a prediction. A state's shares are as the DFT code divides it among the atoms, and another division would give other shares.", "zero_of_the_shifts": "The blank only adds HfO₂ to HfO₂, which should shift nothing, yet its vacuum step lies 0.26 ± 0.05 V from that of the stack with no layer, for an unknown cause. So the zero of these shifts is unsure by about that much, and those from the blank were mostly more negative than the measured ones.", "threshold_shift_of_all_cells_V": {"mean": -0.695, "standard_error": 0.082, "cells": 128, "mean_from_the_stack_with_no_layer": -0.43}, "r2SCAN": {"vacuum_step_hafnia_less_silica_eV": 1.624, "slab_gap_eV": 2.724, "highest_filled_state_shares": {"O": 0.95, "Si": 0.0, "Hf": 0.05, "Ga": 0.0, "Ba": 0.0}, "lowest_empty_state_shares": {"O": 0.67, "Si": 0.3, "Hf": 0.0, "Ga": 0.0, "Ba": 0.03}, "threshold_shift_V": -3.217, "largest_force_left_eV_per_angstrom": 0.118, "dopants": {"Ba": {"effective_coordination_number": 4.88, "oxygen_bond_angstrom": 2.707, "share_of_its_oxygens_on_Si": 0.38, "share_of_its_oxygens_on_Hf": 0.75}, "Ga": {"effective_coordination_number": 4.18, "oxygen_bond_angstrom": 1.883, "share_of_its_oxygens_on_Si": 0.15, "share_of_its_oxygens_on_Hf": 0.85}}, "Si_O_Si_bridges": 43, "oxygens_on_one_Si": 10, "O_O_bonds": 0}, "structure_from_the_learned_potentials": {"cell_angstrom": [10.5, 10.5, 29.0], "elements": "O O O Si O O Si O O Si Si Si O O Si Si O Si O Si O Si Si Si O O Si O Si O O O Si Si O O Si O O Si O O Si O O O O O O O O O O Si O Si Si O O Si O O O O O O O O Si O O O O O O O Hf Hf Hf Hf Hf Hf O Hf O Hf O O O O Hf O Hf O O O Hf O O Hf O O O O O O Hf Hf O O O O Hf Hf O O O O O O O O O O Hf O O O O O Hf Hf Hf Hf O Hf O Hf O O O O O Hf Ga O O O Ba O Ga Ba O O Ga Ba O O O Ba Ga O", "tags": "100100001000001110111101111100100010100001000010111100110001100001110101211222212111111212221122221122111111212121212111212221212211222212121221111111111111111111", "positions_angstrom": [[5.162, 2.134, 12.64], [1.394, 6.51, 7.418], [8.62, 4.161, 5.161], [0.304, 6.563, 11.184], [8.257, 10.079, 8.701], [5.277, 7.773, 5.633], [3.845, 8.242, 6.201], [9.301, 0.424, 6.599], [5.065, 8.267, 10.173], [4.896, 7.31, 8.912], [1.675, 0.043, 8.787], [8.517, 4.153, 8.289], [9.757, 8.275, 7.332], [2.667, 0.768, 7.75], [8.086, 10.088, 10.313], [7.252, 3.802, 10.666], [6.205, 4.805, 11.353], [6.628, 7.547, 6.487], [4.42, 5.914, 9.652], [1.404, 1.009, 11.701], [4.112, 1.981, 9.943], [8.578, 7.9, 12.144], [4.367, 3.67, 6.204], [5.796, 8.738, 11.545], [0.873, 10.443, 12.694], [1.005, 5.137, 11.342], [9.194, 1.909, 12.029], [4.379, 6.232, 12.498], [2.022, 5.938, 6.036], [6.277, 7.185, 8.054], [9.214, 8.531, 13.457], [3.202, 4.806, 6.069], [3.911, 0.792, 6.739], [8.727, 9.536, 7.25], [6.469, 2.789, 9.606], [3.847, 7.892, 7.805], [4.351, 9.015, 14.255], [3.892, 2.138, 5.781], [4.679, 3.568, 7.793], [0.535, 7.675, 8.139], [0.061, 2.708, 6.33], [8.195, 3.191, 11.809], [7.195, 4.681, 5.832], [7.486, 8.92, 6.419], [1.434, 8.998, 8.383], [0.747, 5.16, 5.319], [9.264, 6.473, 11.78], [3.81, 9.864, 5.958], [0.222, 6.97, 9.567], [8.735, 0.918, 10.853], [6.932, 7.732, 12.201], [4.894, 7.776, 15.223], [7.202, 4.192, 7.369], [10.064, 4.243, 5.981], [8.894, 8.798, 10.82], [4.669, 5.37, 11.222], [5.148, 2.332, 8.722], [7.341, 6.294, 5.77], [0.371, 0.977, 8.586], [4.061, 2.432, 11.547], [1.971, 0.292, 10.334], [2.702, 7.331, 5.446], [9.688, 4.899, 7.432], [8.979, 2.593, 8.406], [5.714, 4.137, 5.354], [1.133, 7.611, 12.092], [3.708, 4.028, 11.281], [8.257, 4.72, 9.739], [9.943, 1.676, 7.454], [4.682, 8.996, 12.651], [5.21, 1.019, 7.735], [6.595, 10.036, 10.961], [9.965, 0.902, 23.839], [5.038, 5.904, 17.803], [9.766, 1.961, 16.382], [1.216, 3.296, 21.823], [2.968, 4.713, 22.304], [1.215, 2.05, 23.411], [8.221, 7.295, 23.414], [10.456, 2.048, 18.163], [6.468, 4.714, 22.304], [7.29, 2.804, 19.686], [4.303, 3.858, 14.915], [8.526, 5.708, 18.228], [5.908, 1.855, 16.104], [4.083, 7.649, 17.147], [6.305, 4.64, 20.2], [8.227, 8.544, 21.831], [5.705, 1.641, 19.201], [1.217, 5.823, 22.024], [9.968, 9.959, 22.317], [1.219, 8.545, 21.831], [1.293, 9.215, 19.392], [10.482, 5.549, 17.646], [9.971, 8.591, 23.793], [2.967, 8.593, 23.787], [8.217, 2.048, 23.409], [2.965, 3.346, 23.779], [1.362, 7.236, 19.15], [4.541, 1.904, 14.682], [9.966, 3.344, 23.784], [4.716, 0.575, 22.02], [9.828, 4.982, 20.11], [1.381, 3.427, 18.505], [6.57, 9.785, 20.271], [4.543, 8.031, 19.129], [4.976, 6.148, 19.762], [0.754, 8.741, 13.734], [4.719, 5.827, 22.016], [2.656, 6.303, 16.734], [6.464, 3.344, 23.775], [2.991, 10.061, 20.1], [2.965, 9.961, 22.313], [8.203, 8.849, 19.576], [2.972, 6.15, 23.832], [7.565, 6.998, 19.414], [8.219, 0.571, 22.025], [1.097, 0.418, 18.102], [4.722, 9.888, 17.353], [0.643, 7.106, 14.973], [2.966, 0.905, 23.835], [3.2, 5.171, 20.029], [1.214, 0.573, 22.026], [4.714, 3.301, 21.82], [6.466, 9.962, 22.312], [8.945, 1.785, 19.375], [6.468, 6.151, 23.831], [7.756, 3.93, 18.118], [8.222, 3.296, 21.823], [8.219, 5.824, 22.02], [0.866, 7.207, 16.906], [4.883, 10.192, 19.314], [4.715, 2.051, 23.405], [4.72, 7.297, 23.41], [9.967, 6.149, 23.836], [9.968, 4.71, 22.308], [7.939, 10.014, 15.529], [1.218, 7.296, 23.415], [9.998, 9.657, 20.169], [6.47, 8.593, 23.784], [7.251, 9.447, 17.852], [4.718, 8.549, 21.828], [6.464, 0.904, 23.833], [1.139, 5.206, 19.427], [8.305, 8.506, 16.593], [5.17, 10.326, 14.736], [2.751, 9.079, 14.469], [2.686, 1.87, 12.208], [1.617, 3.865, 9.518], [2.22, 8.835, 17.313], [9.373, 0.685, 15.153], [3.996, 3.38, 17.673], [9.078, 1.449, 13.53], [9.733, 8.308, 17.826], [1.896, 10.478, 16.347], [6.264, 5.596, 14.484], [2.916, 1.381, 15.784], [0.261, 2.194, 11.497], [0.339, 10.02, 15.394], [2.326, 5.361, 13.845], [6.261, 0.052, 16.381], [7.952, 6.69, 16.489]]}, "structure_after_r2SCAN": {"cell_angstrom": [10.5, 10.5, 29.0], "elements": "O O O Si O O Si O O Si Si Si O O Si Si O Si O Si O Si Si Si O O Si O Si O O O Si Si O O Si O O Si O O Si O O O O O O O O O O Si O Si Si O O Si O O O O O O O O Si O O O O O O O Hf Hf Hf Hf Hf Hf O Hf O Hf O O O O Hf O Hf O O O Hf O O Hf O O O O O O Hf Hf O O O O Hf Hf O O O O O O O O O O Hf O O O O O Hf Hf Hf Hf O Hf O Hf O O O O O Hf Ga O O O Ba O Ga Ba O O Ga Ba O O O Ba Ga O", "tags": "100100001000001110111101111100100010100001000010111100110001100001110101211222212111111212221122221122111111212121212111212221212211222212121221111111111111111111", "positions_angstrom": [[5.171, 2.333, 12.577], [1.394, 6.51, 7.418], [8.62, 4.161, 5.161], [0.244, 6.642, 11.191], [8.257, 10.079, 8.701], [5.277, 7.773, 5.633], [3.845, 8.242, 6.201], [9.301, 0.424, 6.599], [5.08, 8.327, 10.108], [4.896, 7.31, 8.912], [1.675, 0.043, 8.787], [8.517, 4.153, 8.289], [9.757, 8.275, 7.332], [2.667, 0.768, 7.75], [8.091, 10.136, 10.307], [7.208, 3.872, 10.62], [6.148, 4.858, 11.289], [6.628, 7.547, 6.487], [4.369, 5.946, 9.63], [1.404, 1.101, 11.615], [4.106, 2.011, 9.928], [8.511, 7.96, 12.127], [4.367, 3.67, 6.204], [5.772, 8.834, 11.481], [0.71, 10.602, 12.569], [0.967, 5.234, 11.39], [9.261, 2.032, 11.91], [4.307, 6.321, 12.452], [2.022, 5.938, 6.036], [6.277, 7.185, 8.054], [9.121, 8.674, 13.4], [3.202, 4.806, 6.069], [3.911, 0.792, 6.739], [8.727, 9.536, 7.25], [6.475, 2.807, 9.572], [3.847, 7.892, 7.805], [4.268, 9.222, 14.1], [3.892, 2.138, 5.781], [4.679, 3.568, 7.793], [0.535, 7.675, 8.139], [0.061, 2.708, 6.33], [8.226, 3.268, 11.676], [7.195, 4.681, 5.832], [7.486, 8.92, 6.419], [1.434, 8.998, 8.383], [0.747, 5.16, 5.319], [9.209, 6.533, 11.781], [3.81, 9.864, 5.958], [0.191, 6.943, 9.538], [8.792, 0.946, 10.823], [6.869, 7.815, 12.157], [4.846, 8.036, 15.091], [7.202, 4.192, 7.369], [10.064, 4.243, 5.981], [8.851, 8.811, 10.777], [4.613, 5.424, 11.216], [5.148, 2.332, 8.722], [7.341, 6.294, 5.77], [0.371, 0.977, 8.586], [4.037, 2.521, 11.506], [2.011, 0.298, 10.315], [2.702, 7.331, 5.446], [9.688, 4.899, 7.432], [8.979, 2.593, 8.406], [5.714, 4.137, 5.354], [1.045, 7.776, 11.994], [3.637, 4.094, 11.217], [8.206, 4.801, 9.686], [9.943, 1.676, 7.454], [4.611, 9.145, 12.509], [5.21, 1.019, 7.735], [6.586, 10.131, 10.907], [9.852, 1.358, 23.569], [4.93, 6.262, 17.543], [9.71, 2.248, 16.193], [1.102, 3.752, 21.553], [2.855, 5.169, 22.034], [1.102, 2.506, 23.14], [8.108, 7.751, 23.144], [10.324, 2.402, 17.994], [6.354, 5.17, 22.033], [7.149, 3.155, 19.463], [4.149, 4.077, 14.851], [8.395, 6.026, 18.133], [5.816, 2.116, 15.937], [3.924, 8.009, 16.962], [6.235, 5.034, 19.912], [8.114, 9.0, 21.561], [5.553, 2.02, 18.958], [1.104, 6.279, 21.753], [9.855, 10.415, 22.047], [1.106, 9.001, 21.56], [1.167, 9.562, 19.264], [10.341, 5.894, 17.467], [9.858, 9.047, 23.523], [2.854, 9.049, 23.517], [8.104, 2.504, 23.139], [2.852, 3.802, 23.509], [1.174, 7.587, 18.982], [4.417, 2.143, 14.576], [9.853, 3.8, 23.514], [4.603, 1.031, 21.75], [9.674, 5.365, 19.868], [1.252, 3.78, 18.292], [6.477, 10.229, 20.003], [4.407, 8.385, 18.918], [4.892, 6.524, 19.506], [0.675, 8.913, 13.645], [4.606, 6.283, 21.746], [2.493, 6.647, 16.611], [6.351, 3.8, 23.504], [2.872, 10.472, 19.866], [2.852, 10.417, 22.043], [8.068, 9.231, 19.347], [2.859, 6.606, 23.562], [7.378, 7.391, 19.21], [8.106, 1.027, 21.754], [0.958, 0.782, 17.968], [4.538, 10.231, 17.14], [0.501, 7.302, 14.845], [2.853, 1.361, 23.565], [3.089, 5.554, 19.769], [1.101, 1.029, 21.756], [4.601, 3.757, 21.55], [6.353, 10.418, 22.042], [8.788, 2.131, 19.157], [6.355, 6.607, 23.561], [7.647, 4.252, 17.868], [8.109, 3.752, 21.552], [8.106, 6.28, 21.75], [0.688, 7.566, 16.769], [4.752, 10.541, 19.094], [4.602, 2.507, 23.134], [4.607, 7.753, 23.14], [9.854, 6.605, 23.566], [9.855, 5.166, 22.038], [7.833, 10.294, 15.304], [1.105, 7.752, 23.145], [9.856, 10.072, 19.92], [6.356, 9.049, 23.514], [7.053, 9.736, 17.591], [4.605, 9.005, 21.558], [6.351, 1.36, 23.563], [1.027, 5.558, 19.219], [8.143, 8.779, 16.374], [5.03, 10.573, 14.55], [2.666, 9.198, 14.274], [2.703, 1.89, 12.188], [1.582, 4.076, 9.495], [2.072, 9.167, 17.185], [9.306, 0.91, 15.047], [3.83, 3.67, 17.591], [9.191, 1.722, 13.439], [9.551, 8.659, 17.636], [1.74, 10.808, 16.276], [6.164, 5.755, 14.675], [2.755, 1.645, 15.614], [0.313, 2.317, 11.302], [0.251, 10.214, 15.285], [2.217, 5.551, 13.889], [6.148, 0.314, 16.199], [7.845, 6.963, 16.34]]}, "run_times": ["melt and quench of 2 cells with the learned potential PET-MAD, 64 runs (162 atoms): 2,363 to 5,085 s each on 4 vCPUs (AMD EPYC, Intel Xeon).", "r²SCAN relaxation, 128 runs (162 atoms): 105 to 721 s each on 16 vCPUs (AMD EPYC, Intel Xeon).", "HSE06 single point, 4 runs (162 atoms): 420 to 1,134 s each on 16 vCPUs (AMD EPYC, Intel Xeon)."]}